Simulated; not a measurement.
{"formula": "Np(PO4)F2", "space_group": "Pmmn", "property": "effective masses", "method": {"name": "r²SCAN+rVV10 without spin–orbit coupling or phonons, as the bare bands' conductivity masses, averaged over each edge's carriers at 300 K", "program": "The DFT code and BoltzTraP2 26.3.1"}, "notes": ["The layers lie in the ab plane.", "A carrier's mass is the harmonic mean over directions.", "The distance to the next band is the least at one k-point, among the states within 0.1 eV of the edge.", "A density-of-states mass is that of one band with both spins which would hold as many carriers.", "The moments are held in their order, which a real crystal may have lost at 300 K. Another order, even of nearly the same energy, can halve or double a heavy mass.", "Values are capped at 50 mₑ. A heavier mass is only rough, and the interpolation's noise can make it far too light.", "In reality an actinide's 5f bands are much changed by spin–orbit coupling and by correlation, which are left out, so the figures for any edge that is made of them are only a rough guide.", "Coordinates of k are in the reciprocal axes of the conventional cell.", "The remaining notes are on the crystal's structure and ground state.", "A partly filled 5f shell has several states in r²SCAN, and a calculation can end in one that is up to 0.1 eV per atom above the lowest, with another gap and another ranking of the magnetic orders.", "The ground state's moments on neptunium are the spins alone, without the orbital moments that spin–orbit coupling brings. The real moments on neptunium, and their order, may be quite different, or they may vanish.", "r²SCAN puts the filled 5f levels of neptunium too high and the empty ones too low, so the real gap may be much wider than r²SCAN's, as it was by 1.5 to 2 eV in our tests of three dioxides.", "r²SCAN+rVV10 can choose the wrong magnetic order, or give one to a crystal that really has none."], "caution": "Some of these results are doubtful; see the notes after them.", "structure": {"origin_choice": 2, "cell": {"a": 5.522, "b": 6.891, "c": 7.066}, "sites": [["Np", "2a", 0.25, 0.25, 0.2455], ["P", "2b", 0.25, 0.75, 0.0955], ["O", "4e", 0.25, 0.5679, 0.2163], ["O", "4f", 0.5232, 0.25, 0.0336], ["F", "4f", -0.0007, 0.25, 0.4508]], "relaxed_in": "r²SCAN+rVV10", "starting_structure": "a calculated one from the Alexandria database"}, "values": {"electron_mass_mₑ": 21, "electron_masses_by_direction_mₑ": {"along a": 8.9, "along c": 43, "along b": "over 50"}, "electron_mass_within_layers_mₑ": 17, "electron_density_of_states_mass_mₑ": 13, "effective_density_of_conduction_states_at_300_K_per_cm3": 1.2e+21, "conduction_bottom_at": "zone-boundary point k = (0.5, 0.5, 0.5)", "distance_to_the_next_conduction_band_of_its_spin_eV": 0.0, "distance_to_the_conduction_bottom_of_the_other_spin_eV": 0.5, "hole_mass_mₑ": 4.6, "hole_masses_by_direction_mₑ": {"along a": 2.2, "along b": 6.9, "along c": 21}, "hole_mass_within_layers_mₑ": 3.3, "hole_density_of_states_mass_mₑ": 3.4, "effective_density_of_valence_states_at_300_K_per_cm3": 1.6e+20, "valence_top_at": "Γ", "distance_to_the_next_valence_band_of_its_spin_eV": 0.13, "distance_to_the_valence_top_of_the_other_spin_eV": 1.39}, "ground_state": {"method": "r²SCAN+rVV10", "program": "dft", "energy_above_hull_meV_per_atom": 78, "magnetic_order": "ferromagnetic", "kind_of_order_is_decided_in_this_method": false}, "notes_on_the_results": {"notes": ["Electrons, whose edge lies at the zone-boundary point k = (0.5, 0.5, 0.5): 8.86 mₑ along a, 42.8 along c and 150 along b, with a harmonic mean of 21.0. Within the layers the mass runs from 8.86 mₑ along a to 150 along b, with a harmonic mean of 16.7, or 15.0 with the heavier counted as 50. Their density-of-states mass, that of one band with both spins which would hold as many carriers as all their valleys do, is 12.9 mₑ. Two bands of one spin meet at the edge, to within 5 meV. The other spin's edge lies about 0.50 eV higher.", "HSE06 puts the conduction bottom at Γ, so the electrons' masses may differ from these.", "The gap of these bands, 0.93 eV, is well under HSE06's, 2.89, so their edges may be other states than the real ones, or have other shapes.", "The remaining notes are on the crystal's structure and ground state.", "The magnetic order is undecided, since the lowest states are too close to rank with confidence."], "on_the_method": {"known_error": "We have no test on magnets or on bands as narrow as its electrons' and holes', whose masses depend strongly on the functional, and whose real carriers often hop as small polarons."}}, "run_times": {"this_property": ["r²SCAN+rVV10 single point with band energies, 7 runs (16 atoms, 192 k-points, spin-polarised): from 29 s (bands at 29 k-points) to 85 s (bands at 320 k-points) on 16 vCPUs (Intel Xeon), summing to 6.7 min.", "BoltzTraP2, band interpolation and Boltzmann transport (16 atoms, 8 bands, 339 irreducible k-points): 11 s on 4 vCPUs (AMD EPYC).", "Together these used 1.8 vCPU-hours."]}}